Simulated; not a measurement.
{"formula": "TlAgTe", "space_group": "Pnma", "property": "phonon spectrum", "method": {"name": "harmonic phonons by finite displacements in r²SCAN+rVV10", "program": "The DFT code for the forces and phonopy 4.13 for the interpolation, with our own scripts for the force constants and sums", "known_error": "In our tests of r²SCAN on insulators without moments, the highest optical frequency at Γ, without any longitudinal shift, was typically 1.3% from the measured one (91 crystals) and the entropy at 298 K 1.2% (62), with nine in ten within about 6 and 4%, but one soft polar mode was 30% too low."}, "notes": ["The force constants are from frozen waves at 8 distinct wavevectors, on a superlattice that is at least 9 Å across.", "The LO–TO splitting is from Born charges and ε∞ found by perturbation theory with r²SCAN.", "On a superlattice under 10 Å across the displacements may be off by 5% or more, since it has few of the long waves on which they rest.", "The sums over the modes are given whether or not the crystal survives to each temperature, and leave out anharmonicity and thermal expansion.", "An instability between the calculated wavevectors could be missed, as could a weak one to a uniform strain.", "The Debye temperature is that of a Debye spectrum with the same mean frequency, and can lie far from the usual one, which rests on the sound waves.", "The dispersion's lines are in the reciprocal axes of the conventional cell, and run from Γ up to the wave that doubles the primitive cell. A point with * is interpolated, which is least sure for the lowest branches, and can make a real mode imaginary. At ζ = 0 the longitudinal modes have their shift for that direction. On a superlattice under 10 Å across, a low mode with * can be off by half or more, as one was in our test of HfVGe.", "Wavevectors q are in the reciprocal axes of the conventional cell.", "The vibrations are calculated without spin–orbit coupling, which can shift them with such heavy atoms.", "The remaining notes are on the crystal's structure and ground state.", "r²SCAN+rVV10 puts Cu's and Ag's filled d levels too high, so such a compound's gap is typically 0.6 to 1.1 eV too narrow, and can close.", "With spin–orbit coupling a gap in r²SCAN+rVV10 is usually too narrow, so it needn't be nearer the real one than the gap without."], "structure": {"cell": {"a": 8.696, "b": 4.885, "c": 7.823}, "sites": [["Tl", "4c", 0.0144, 0.25, 0.1761], ["Ag", "4c", 0.335, 0.25, 0.916], ["Te", "4c", 0.1842, 0.25, 0.6013]], "relaxed_in": "r²SCAN+rVV10", "starting_structure": "a measured one from the Crystallography Open Database"}, "values": {"has_imaginary_modes": false, "highest_frequency_cm-1": 141, "optical_frequencies_at_gamma_cm-1": [22, 26, 29, 31, 31, 31, 38, 39, 40, 43, 43, 44, 45, 46, 46, 46, 49, 53, 59, 67, 74, 78, 87, 89, 94, 110, 121, 123, 126, 127, 129, 132, 137], "frequencies_at_zone_boundary_cm-1": {"q = (1/2, 0, 0)": [20, 20, 21, 21, 25, 25, 36, 36, 36, 36, 40, 40, 43, 43, 45, 45, 46, 46, 49, 49, 54, 54, 71, 71, 88, 88, 96, 96, 116, 116, 127, 127, 128, 128, 135, 135], "q = (1/2, 0, 1/2)": [21, 21, 25, 25, 28, 28, 31, 31, 38, 38, 38, 38, 41, 41, 47, 47, 49, 49, 52, 52, 62, 62, 69, 69, 84, 84, 85, 85, 119, 119, 126, 126, 127, 127, 138, 138], "q = (0, 0, 1/2)": [21, 21, 25, 25, 32, 32, 33, 33, 33, 33, 40, 40, 41, 41, 43, 43, 48, 48, 52, 52, 64, 64, 69, 69, 75, 75, 88, 88, 119, 119, 126, 126, 133, 133, 136, 136], "q = (0, 1/2, 1/2)": [22, 22, 26, 26, 29, 29, 34, 34, 34, 34, 35, 35, 41, 41, 42, 42, 48, 48, 54, 54, 71, 71, 82, 82, 89, 89, 90, 90, 115, 115, 124, 124, 132, 132, 136, 136], "q = (0, 1/2, 0)": [26, 26, 26, 26, 29, 29, 30, 30, 40, 40, 40, 40, 43, 43, 46, 46, 47, 47, 52, 52, 72, 72, 80, 80, 91, 91, 92, 92, 116, 116, 118, 118, 133, 133, 141, 141], "q = (1/2, 1/2, 0)": [26, 26, 26, 26, 33, 33, 33, 33, 38, 38, 38, 38, 43, 43, 43, 43, 50, 50, 50, 50, 76, 76, 76, 76, 91, 91, 91, 91, 116, 116, 116, 116, 138, 138, 138, 138], "q = (1/2, 1/2, 1/2)": [28, 28, 28, 28, 31, 31, 31, 31, 36, 36, 36, 36, 39, 39, 39, 39, 50, 50, 50, 50, 76, 76, 76, 76, 90, 90, 90, 90, 119, 119, 119, 119, 135, 135, 135, 135]}, "dispersion_cm-1": {"(ζ, 0, 0)": {"ζ = 0": [0, 0, 0, 22, 26, 29, 31, 31, 32, 38, 39, 40, 43, 43, 45, 45, 46, 46, 46, 49, 53, 67, 74, 78, 78, 89, 94, 98, 110, 121, 123, 127, 129, 130, 132, 137], "ζ = 1/4*": [11, 12, 23, 23, 25, 28, 29, 32, 33, 38, 38, 40, 41, 43, 44, 44, 46, 47, 49, 51, 54, 61, 71, 75, 83, 90, 94, 98, 112, 120, 124, 127, 129, 129, 133, 136], "ζ = 1/2": [20, 20, 21, 21, 25, 25, 36, 36, 36, 36, 40, 40, 43, 43, 45, 45, 46, 46, 49, 49, 54, 54, 71, 71, 88, 88, 96, 96, 116, 116, 127, 127, 128, 128, 135, 135]}, "(0, ζ, 0)": {"ζ = 0": [0, 0, 0, 22, 26, 29, 31, 31, 31, 38, 39, 40, 43, 43, 44, 45, 45, 46, 49, 53, 59, 60, 67, 74, 78, 87, 89, 94, 121, 123, 127, 127, 129, 131, 132, 137], "ζ = 1/4*": [17, 22, 22, 31, 31, 33, 33, 34, 36, 38, 39, 40, 41, 42, 43, 44, 47, 50, 50, 53, 64, 65, 68, 79, 80, 88, 92, 94, 114, 121, 122, 127, 127, 134, 139, 139], "ζ = 1/2": [26, 26, 26, 26, 29, 29, 30, 30, 40, 40, 40, 40, 43, 43, 46, 46, 47, 47, 52, 52, 72, 72, 80, 80, 91, 91, 92, 92, 116, 116, 118, 118, 133, 133, 141, 141]}, "(0, 0, ζ)": {"ζ = 0": [0, 0, 0, 22, 26, 29, 31, 31, 32, 38, 39, 40, 43, 43, 44, 45, 45, 46, 49, 53, 56, 59, 67, 74, 82, 87, 89, 94, 110, 121, 127, 127, 129, 132, 135, 137], "ζ = 1/4*": [12, 14, 24, 26, 27, 28, 33, 34, 34, 37, 37, 37, 41, 43, 44, 45, 46, 50, 50, 50, 59, 62, 65, 74, 82, 83, 83, 92, 113, 123, 125, 128, 129, 134, 134, 137], "ζ = 1/2": [21, 21, 25, 25, 32, 32, 33, 33, 33, 33, 40, 40, 41, 41, 43, 43, 48, 48, 52, 52, 64, 64, 69, 69, 75, 75, 88, 88, 119, 119, 126, 126, 133, 133, 136, 136]}}, "density_of_states": {"bin_width_cm-1": 10, "percent_of_modes": [0, 2, 12, 19, 17, 7, 4, 6, 8, 3, 0, 5, 8, 10, 0]}, "mean_frequency_cm-1": 66, "mean_frequency_by_element_cm-1": {"Tl": 41, "Ag": 69, "Te": 90}, "debye_temperature_of_the_mean_frequency_K": 127, "widest_gap_cm-1": 12, "branch_groups": [{"branches": 28, "range_cm-1": [0, 98], "kinetic_energy_percent": {"Tl": 43, "Ag": 33, "Te": 24}}, {"branches": 8, "range_cm-1": [110, 141], "kinetic_energy_percent": {"Te": 66, "Ag": 34}}], "zero_point_energy_meV_per_atom": 12.4, "vibrational_free_energy_meV_per_atom": {"50 K": 9, "100 K": -4, "200 K": -46, "298 K": -100, "600 K": -310, "1000 K": -650}, "vibrational_entropy_J_per_K_mol_atoms": {"50 K": 17.0, "100 K": 31.4, "200 K": 47.8, "298 K": 57.6, "600 K": 74.9, "1000 K": 87.7}, "isochoric_heat_capacity_J_per_K_mol_atoms": {"50 K": 18.2, "100 K": 22.7, "200 K": 24.3, "298 K": 24.7, "600 K": 24.9, "1000 K": 24.9}, "isochoric_specific_heat_at_298_K_J_per_g_K": 0.168, "mean_on_site_force_constant_N_per_m": {"Tl": 22, "Ag": 39, "Te": 71}, "rms_displacement_along_one_axis_at_298_K_Å": {"Tl": 0.178, "Ag": 0.193, "Te": 0.14}, "rms_displacement_along_one_axis_at_0_K_Å": {"Tl": 0.048, "Ag": 0.056, "Te": 0.044}, "rms_displacement_by_axis_at_298_K_Å": {"Tl": {"a": 0.186, "b": 0.173, "c": 0.173}, "Ag": {"a": 0.235, "b": 0.161, "c": 0.176}, "Te": {"a": 0.146, "b": 0.127, "c": 0.146}}}, "measured": ["The measured standard entropy is 56.3 ± 2 J/(K·mol of atoms), the lower of two values that differ by 6%, at 298 K, by electromotive force measurements (quoted by Babanly et al., Electromotive Force and Measurement in Several Systems, 2011).", "A measured entropy includes any share of the spins and of the conduction electrons, and what expansion adds, which a value at a fixed volume leaves out.", "Measured: standard entropy 168.8 J/(mol K) (298 K, EMF).", "Measured: standard entropy 178.7 J/(mol K), or 59.57 J/(K·mol of atoms) (298 K, EMF)."], "ground_state": {"method": "r²SCAN+rVV10", "program": "dft", "energy_above_hull_meV_per_atom": 0, "magnetic_order": "none"}, "notes_on_the_results": {"notes": ["The optical frequencies at Γ are without the shift of the longitudinal modes, which takes none above the highest.", "The zone's boundary is listed only where a wave doubles the cell. The softest mode there has 59% of its kinetic energy on Tl, 22% on Ag and 19% on Te, and moves the atoms mostly along b. Tl moves furthest."]}, "run_times": {"this_property": ["r²SCAN+rVV10 single point, 51 runs: from 14 s (12 atoms, 192 k-points) to 88 s (24 atoms, 96 k-points) on 16 vCPUs (AMD EPYC), summing to 46 min.", "r²SCAN DFPT permittivity and Born charges with their ground state (12 atoms, 72 k-points, 270-point k-mesh for the density and further k-points of its own for the field's response): 2.7 min on 16 vCPUs (AMD EPYC).", "phonopy, phonon spectrum and thermal properties from given force constants (12 atoms): 3 s on 4 vCPUs (Intel Xeon).", "phonopy, phonon density of states from given force constants (12 atoms): 1 s on 4 vCPUs (Intel Xeon).", "phonopy, phonon dispersion from given force constants (12 atoms): 1 s on 4 vCPUs (Intel Xeon).", "Together these used 13 vCPU-hours."]}}